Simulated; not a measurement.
{"formula": "Cs6Po2O", "space_group": "P-3m1", "property": "orbital make-up of the electronic states", "method": {"name": "r²SCAN+rVV10, with Löwdin's projections of the states", "program": "our DFT code", "known_error": "In our tests on 61 crystals, our DFT code and VASP agreed within 0.05 eV on a centre and 1 point on a share nine times in ten, but another choice of orbitals often changes a share by 10 to 60% of itself, and typically moves a centre by 0.1 eV, or by 0.3 for an early metal's d and 0.7 for a metal's p."}, "notes": ["Our DFT code projects the states on free atoms' orbitals, made orthogonal by Löwdin's method, and our own script averages over energy, so counts and shares are approximate.", "A shell's centre is the mean energy of the middle 80% of its filled states, over all its element's atoms, and its marks are the means around their 10% and 90% points. Its count includes its share of the bonds, so a formally empty shell has one too.", "What a shell has below the lowest energy that is counted, as in the 2s bands of N, O and F, is left out, so its count can be short.", "Energies are from the valence-band top, and states are counted down to −12 eV, or −17 for Cs 5p. A shell may have gaps between its marks, so its centre is a mean and needn't be a level. Weight in a distant band can pull a mark far out, and the centre too.", "The shares of the highest filled and the lowest empty state are means over any states that are degenerate with them. Those within 0.3 eV can differ, since a flatter band nearby can outweigh that state.", "The empty d shell of Cs isn't projected on, so the other atoms' shares take in part of that weight.", "These states are calculated without spin–orbit coupling, which would split Cs 5p and Po 6p.", "The remaining notes are on the crystal's structure and ground state.", "Nearly all the compounds of Po from which the hull is built are copies of like elements' compounds, so a missing competing phase is likelier than usual.", "Without spin–orbit coupling, the gap in r²SCAN+rVV10 of a compound of Pb, Bi or Po can be far wider than the real one, as it is in PbTe and Bi₂Te₃.", "With spin–orbit coupling a gap in r²SCAN+rVV10 is usually too narrow, so it needn't be nearer the real one than the gap without."], "caution": "Some of these results are doubtful; see the notes after them.", "values": {"filled_shells": {"Cs 5p": {"electrons_per_atom": 5.9, "centre_eV": -8.77, "lower_mark_eV": -9.3, "upper_mark_eV": -8.3}, "Po 6p": {"electrons_per_atom": 5.3, "centre_eV": -0.51, "lower_mark_eV": -0.8, "upper_mark_eV": -0.2}, "O 2p": {"electrons_per_atom": 5.4, "centre_eV": -0.22, "lower_mark_eV": -0.9, "upper_mark_eV": -0.1}}, "shares_within_0.3_eV_of_the_valence_band_top_percent": {"O 2p": 61, "Po 6p": 29, "the rest": 10}, "shares_within_0.3_eV_of_the_conduction_band_bottom_percent": {"Po 6p": 6, "O 2p": 1, "the rest": 93}, "shares_of_the_highest_filled_state_percent": {"Po 6p": 48, "O 2p": 44, "the rest": 8}, "shares_of_the_lowest_empty_state_percent": {"Po 6p": 3, "the rest": 97}}, "structure": {"cell": {"a": 8.211, "c": 6.621}, "sites": [["Cs", "6i", 0.1696, 0.8304, 0.2301], ["Po", "2d", "1/3", "2/3", 0.7479], ["O", "1a", 0, 0, 0]], "relaxed_in": "r²SCAN+rVV10", "starting_structure": "a guess, made by putting other elements into another crystal's structure, with its cell estimated from like compounds, by learned potentials and a fit to DFT's volumes"}, "ground_state": {"method": "r²SCAN+rVV10", "program": "our DFT code", "energy_above_hull_meV_per_atom": 0, "magnetic_order": "none"}, "notes_on_the_results": {"notes": ["The highest energy at which Cs 5p holds most of the states is −8.15 eV, and the next band begins 7.15 eV above that.", "The rest of the states lies in shells that aren't named, such as most elements' outer s, or in no orbital, as between the atoms. At the conduction-band bottom it is so large that the named shells are a poor description. Most metals' empty p shells aren't projected on, so their neighbours' counts and shares take in part of that weight."]}, "run_times": {"this_property": ["Our DFT code, r²SCAN+rVV10 single point with density of states (9 atoms, 4×4×4 k-mesh, 576-point k-mesh for the density of states): 31 s on 16 vCPUs (Intel Xeon)."]}}